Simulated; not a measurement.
{"formula": "BiNi2O4", "space_group": "Fd-3m", "property": "phonon-limited electrical resistivity", "method": {"name": "An attempt at harmonic phonons and their coupling to each spin's electrons by linear response in PBEsol, without spin–orbit coupling", "program": "dft", "known_error": "It leaves out magnons and disorder of the spins, and in our tests it gave 0.24 to 0.79 times the measured resistivities of seven magnets that are ordered at 300 K, and Fe's current a polarisation of 21%, against 77% measured in a film (arXiv:2412.20531)."}, "notes": ["It's in PBEsol since we don't run r²SCAN's linear response on magnets.", "The remaining notes are on the crystal's structure and ground state.", "Without a U, r²SCAN can turn an insulating oxide or halide with moments into a metal.", "r²SCAN can give a metal moments that are too large, or that the real one lacks, and can choose the wrong order."], "caution": "The crystal's structure or ground state is in some doubt; see the notes after the results.", "structure": {"origin_choice": 2, "cell": {"a": 8.743}, "sites": [["Bi", "8a", 0.125, 0.125, 0.125], ["Ni", "16d", 0.5, 0.5, 0.5], ["O", "32e", 0.2666, 0.2666, 0.2666]], "relaxed_in": "r²SCAN", "starting_structure": "a calculated one from the Open Quantum Materials Database"}, "values": {"resistivity_300K_microohm_cm": null}, "ground_state": {"method": "r²SCAN", "program": "dft", "energy_above_hull_meV_per_atom": 87, "magnetic_order": "ferromagnetic", "kind_of_order_is_decided_in_this_method": false}, "notes_on_the_results": {"notes": ["No value is given. In PBEsol it has an imaginary harmonic phonon, of 7.0i meV at Γ. In this magnetic order the crystal may distort, or be held by its atoms' own motion, or the functional may be wrong. Over the three modes of that frequency, O has 97% of the atoms' mean square displacement. Of the mean square motion between O and its nearest neighbours (Bi and Ni), 26% is along the bonds and the rest across them. The run stops at the first phonon past about 2.5i meV, so any that it hadn't reached may be more strongly imaginary. For the linear response, the crystal was first relaxed again in PBEsol, where its volume is 1.7% smaller. The moments within its atoms' spheres are 8% below the ground state's, and its net moment is 3.00 μB per formula unit, against the ground state's 3.08.", "The remaining notes are on the crystal's structure and ground state.", "Another structure of this formula, one built by analogy with a form of BiPd₂O₄, in space group P-1, lies 66 meV per atom below the crystal.", "The magnetic order is undecided, since the lowest states are too close to rank with confidence."]}, "run_times": {"this_property": ["PBEsol single point, 2 runs (14 atoms, spin-polarised): 5 s (4×4×4 k-mesh) and 11 s (8×8×8 k-mesh) on 4 vCPUs (Intel Xeon 6975P-C).", "PBEsol relaxation (14 atoms, 6×6×6 k-mesh, spin-polarised, 6 steps): 9 s on 4 vCPUs (Intel Xeon 6975P-C).", "PBEsol DFPT electron–phonon coupling with its ground state and Boltzmann resistivity, stopped early after an imaginary phonon (14 atoms, 6×6×6 k-mesh, 2×2×2 q-mesh, spin-polarised): 88 s on 60 vCPUs (AMD EPYC).", "Together these used 90 vCPU-minutes."]}}